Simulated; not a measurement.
{"formula": "Y2HfRh2", "space_group": "P4/mbm", "property": "electric field gradients and quadrupole couplings", "method": {"name": "r²SCAN", "program": "dft", "known_error": "In our tests on 74 crystals, 83 quadrupole couplings of various elements lay typically 10% from the measured ones, and within 25% four times in five, though small ones can be far off."}, "notes": ["The gradients are for atoms at rest. Vzz is the tensor's principal value of largest size. A coupling is the size of eQVzz/h, for the isotope's tabulated quadrupole moment Q (Stone, IAEA, INDC(NDS)-0833, 2021).", "Spin–orbit coupling is left out, which can move the gradients at and beside Hf. In our tests it moved some heavy elements' by next to nothing, and Bi's in Bi₂Se₃ by over half."], "caution": "Some of these results are doubtful; see the notes after them.", "structure": {"cell": {"a": 7.049, "c": 4.346}, "sites": [["Y", "4g", 0.171, 0.671, 0], ["Hf", "2b", 0, 0, 0.5], ["Rh", "4h", 0.3599, 0.8599, 0.5]], "relaxed_in": "r²SCAN", "starting_structure": "a calculated one from the Alexandria database"}, "values": {"sites": {"Y": {"Vzz_1e21_V_per_m2": -6.34, "asymmetry": 0.07}, "Hf": {"Vzz_1e21_V_per_m2": 24.6, "asymmetry": 0.0, "Vzz_axis": "along c", "isotope": "177Hf", "quadrupole_coupling_size_MHz": 2005, "highest_NQR_line_MHz": 430}, "Rh": {"Vzz_1e21_V_per_m2": -8.13, "asymmetry": 0.59}}}, "ground_state": {"method": "r²SCAN", "program": "dft", "energy_above_hull_meV_per_atom": 91, "magnetic_order": "none"}, "notes_on_the_results": {"notes": ["At Y and Rh, a coarser mesh of k-points may change the gradient by up to a quarter, or by 0.04 × 10²¹ V/m² where it is small."]}, "run_times": {"this_property": ["r²SCAN single point with electric field gradients, 2 runs (10 atoms): 12 s (882 k-points) and 22 s (1,944 k-points) on 16 vCPUs (AMD EPYC)."]}}